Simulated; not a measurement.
{"molecule": "Sn(CF3)", "what": "The cross section and rate for the ionisation of (trifluoromethyl)tin by electrons, with its polarisability, in the gas", "formula": "CF3Sn", "ligands": {"CF3": "trifluoromethyl"}, "about": "Each species is calculated as one molecule in vacuum, in its lowest form found. Molecules are chosen to fill series, and some have never been made.", "series": ["The ions of M(CF3), in the gas", "The ions of SnX, in the gas", "The ions of SnHₙ(CF3), in the gas", "The ions of SnMeₙ(CF3), in the gas"], "method": {"structure": "The lowest form found of the neutral, a doublet, from starts that the learned potential OrbMol-v2 proposed. It was relaxed in ωB97X-D3(BJ), in PySCF.", "cross_section": "The binary-encounter-Bethe (BEB) model of Kim and Rudd (Phys. Rev. A 50, 3954), a formula with no fitted constant, on the binding and kinetic energies of Hartree–Fock orbitals from PySCF 2.15.1. Those are in def2-TZVP. The level with the largest share (94%) of the orbital that ωB97X-D3(BJ)'s ion lacks is moved to ωB97M-V's vertical ionisation energy, as is any that lies above that, and the others keep Hartree–Fock's energies, which are often too deep. The rates depend strongly on those levels, so they're rougher than the peak. It's the total over all the ions that a collision gives, but leaves out excitation followed by autoionisation. Orbitals of like energies are listed together. Atoms beyond Ne have that basis uncontracted, and SBKJC core potentials, after Huo and Kim (Chem. Phys. Lett. 319, 576). Ionisation from those cores is left out.", "on_G₀W₀'s_levels": "The same sum, on ωB97X-D3(BJ)'s orbitals in that basis, with their binding energies from PySCF's G₀W₀ (density-fitted, by analytic continuation), and with no level moved. Each estimates a band of the photoelectron spectrum, without spin–orbit coupling, though beyond about 20 eV a real band often breaks up into satellites. Levels that DFT puts deeper than 40 eV only keep DFT's energies, and are marked so. A level's make-up is Löwdin's, in the free atoms' orbitals. Each spin has levels of its own, which only roughly stand for the ion's multiplets.", "dipole_and_polarisability": "ωB97M-V without its VV10 term, in PySCF, with all electrons in x2c-TZVPPall and diffuse functions. The polarisability is the electronic part alone, from the dipole in small static fields."}, "checks_against_measurements": ["On 13 measured peak cross sections of main-group molecules (etchants, CO2 and halides of Si, Ga, Ge and Sn), BEB on Hartree–Fock's levels is off by a mean of 1.54 Å² (20.6%), and it misses the limits that were set beforehand (20% in values, 50% in their differences, and 85% of those with the right sign). Its mean signed error is -9.8%, and its largest is 3.71 Å². Its differences between related molecules are 38% off, and 10 of the 11 that are clearly not zero have the right sign. On those 13, BEB on G₀W₀'s levels is off by 22.7%, and misses the limits too. On 7 more (alcohols, oxides of nitrogen and C2H2), which are too few to judge, the two are off by 12.5% and 20.6%, or 16.1% and 19.5% with a rough value for SiMe4.", "The rates, and the cross sections away from the peak, aren't checked.", "On 240 measured photoelectron bands up to 20 eV, of 50 small closed-shell molecules with no metal (matched in order), G₀W₀ is off by a mean of 0.24 eV (1.6%) and at most 1.0 eV, which passes the limit of 3% that was set beforehand. On 58 measured first bands of closed shells, many with heavy atoms, G₀W₀ is off by a mean of 0.15 eV (1.3%) and at most 0.5 eV, which passes the limit of 3% that was set beforehand. Radicals' aren't checked.", "On 16 measured polarisabilities (of hydrides, halides, three metallocenes and OsO4), ωB97M-V is off by a mean of 0.31 Å³ (3.6%), which passes the limit of 6% that was set beforehand, as do its trends. It had no case like this one, so this counts as unchecked."], "vertical_ionisation_energy_eV": {"ωB97M-V": 7.78, "PBE0-D3(BJ)": 7.8, "r²SCAN-D4": 7.87, "B2GP-PLYP-D3(BJ)": 7.78, "CCSD(T)": 7.82}, "Hartree–Fock_orbitals_[binding_eV,kinetic_eV,electrons]": [[7.9, 9.6, 1, "moved to the ionisation energy"], [10.2, 30.5, 1], [10.7, 37.7, 1], [14.9, 36.8, 1], [16.1, 32.4, 1], [17.1, 94.1, 2], [17.5, 90.7, 4], [18.7, 84.6, 4], [21.5, 65.6, 3], [21.5, 75.0, 3], [25.6, 77.7, 2], [43.7, 105.6, 4], [46.1, 92.1, 2], [311.9, 436.6, 2], [716.1, 1013.4, 6]], "BEB_cross_section_Å²": {"8 eV": 0.0487, "10 eV": 0.495, "12 eV": 1.05, "15 eV": 1.81, "20 eV": 3.01, "30 eV": 5.25, "50 eV": 7.29, "70 eV": 7.93, "100 eV": 7.97, "200 eV": 6.75, "500 eV": 4.24, "1000 eV": 2.65}, "its_peak": {"eV": 86, "Å²": 8.02}, "BEB_rate_coefficient_for_Maxwellian_electrons_m³_per_s": {"kT = 2 eV": {"value": 5.5e-16, "with_the_methods'_highest_and_lowest_ionisation_energies": [5.2e-16, 5.5e-16]}, "kT = 3 eV": {"value": 2.9e-15, "with_the_methods'_highest_and_lowest_ionisation_energies": [2.8e-15, 2.9e-15]}, "kT = 5 eV": {"value": 1.4e-14, "with_the_methods'_highest_and_lowest_ionisation_energies": [1.3e-14, 1.4e-14]}, "kT = 10 eV": {"value": 5.8e-14, "with_the_methods'_highest_and_lowest_ionisation_energies": [5.7e-14, 5.8e-14]}}, "on_G₀W₀'s_levels": {"G₀W₀_levels_[binding_eV,kinetic_eV,electrons,make-up]": [[7.7, 10.7, 1, "94% Sn 5p"], [10.0, 42.2, 1, "29% Sn 5p, 22% F 2p"], [10.3, 45.6, 1, "28% Sn 5p, 25% F 2p"], [14.1, 36.3, 1, "62% Sn 5s, 33% F 2p"], [14.7, 96.1, 2, "100% F 2p"], [14.9, 37.4, 1, "62% Sn 5s, 36% F 2p"], [15.2, 90.9, 4, "98% F 2p"], [16.2, 85.0, 4, "99% F 2p"], [18.9, 54.5, 2, "55% F 2p, 29% C 2p"], [19.3, 72.7, 2, "72% F 2p"], [19.3, 77.2, 2, "76% F 2p"], [22.7, 81.0, 2, "56% F 2p, 21% C 2s"], [37.3, 106.1, 4, "84% F 2s"], [39.7, 90.4, 2, "70% F 2s"], [285.4, 436.0, 2, "100% C 1s", "DFT's"], [674.3, 1012.8, 6, "100% F 1s", "DFT's"]], "BEB_cross_section_Å²": {"8 eV": 0.0601, "10 eV": 0.499, "12 eV": 1.07, "15 eV": 1.82, "20 eV": 3.43, "30 eV": 6.06, "50 eV": 8.37, "70 eV": 9.06, "100 eV": 9.1, "200 eV": 7.68, "500 eV": 4.8, "1000 eV": 2.99}, "its_peak": {"eV": 85, "Å²": 9.16}, "BEB_rate_coefficient_for_Maxwellian_electrons_m³_per_s": {"kT = 2 eV": 5.7e-16, "kT = 3 eV": 3.1e-15, "kT = 5 eV": 1.5e-14, "kT = 10 eV": 6.5e-14}, "agreement": "Its first level, at 7.72 eV, is 1% above ωB97M-V's vertical ionisation energy without its spin–orbit shift. Its peak is 14% above that on Hartree–Fock's levels, and its rate at kT = 3 eV is 6% above theirs."}, "in_ωB97M-V": {"dipole_moment_D": 3.06, "mean_polarisability_Å³": 9.26}, "atoms_in_ωB97X-D3(BJ)_Å": "Sn 0.000 0.000 0.000; F -0.260 -0.823 2.966; C -1.050 -0.383 1.955; F -1.748 0.665 2.459; F -1.965 -1.374 1.727", "run_times": ["ωB97X-D3(BJ) relaxations of a neutral species, with its vibrations, and its single points in four functionals and with spin–orbit coupling, and its ions at that structure, its Hartree–Fock orbitals and its dipole in small fields, in PySCF (5 atoms): 809 s on 4 vCPUs (AMD EPYC).", "ωB97X-D3(BJ) single points of a neutral and its cation, with the neutral's Hartree–Fock orbitals and G0W0 levels, in PySCF (5 atoms): 62 s on 4 vCPUs (Intel Xeon)."]}